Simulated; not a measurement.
{"formula": "CuMnO2", "space_group": "C2/m", "property": "relaxed structure and ground state", "method": {"name": "SCAN", "program": "VASP 6.6.1", "in_general": "The crystal is relaxed with density functional theory in VASP, a plane-wave PAW code, using SCAN, a meta-GGA functional, with spin. DFT starts from a learned potential's guess (PET-MAD or PET-OMat) where that lies near the starting structure, and from the starting structure too where the guess goes far. A few collinear magnetic orders are tried wherever a moment survives, and the relaxation keeps the starting symmetry unless such an order lowers it. All this is at 0 K, for perfectly ordered crystals, without zero-point energy, spin–orbit coupling, a Hubbard U or long-range dispersion forces. VASP gives the energies, forces and stresses, and our own optimiser moves the atoms and the cell, with the stress corrected for the finite cutoff."}, "values": {"volume_Å3_per_atom": 11.38, "density_g_per_cm3": 5.49, "formation_energy_eV_per_atom": -1.523, "band_gap_eV": 1.11, "least_direct_gap_eV": 1.32, "magnetic_order": "antiferromagnetic", "net_spin_moment_μB_per_formula_unit": 0.0, "largest_atomic_spin_moment_μB": 3.22}, "structure": {"cell": {"a": 5.583, "b": 2.869, "c": 5.857, "beta": 103.96}, "sites": [["Cu", "2a", 0, 0, 0], ["Mn", "2d", 0, 0.5, 0.5], ["O", "4i", 0.0927, 0, 0.3205]], "relaxed_in": "SCAN", "starting_structure": "a calculated one from the Materials Project", "before_relaxation": {"space_group": "C2/m", "cell": {"a": 5.575, "b": 2.893, "c": 5.875, "beta": 103.97}, "sites": [["Cu", "2a", 0, 0, 0], ["Mn", "2d", 0, 0.5, 0.5], ["O", "4i", 0.095, 0, 0.32]]}}, "notes_on_the_results": {"notes": ["Relaxed CuMnO₂: space group C2/m, 4 atoms in the primitive cell, 11.38 Å³ per atom, 5.49 g/cm³", "Neighbours: Cu has 2 O at 1.82 Å (180° apart) and 2 Cu at 2.87 Å. Mn has 6 O (4 at 1.92 and 2 at 2.26 Å) [MnO₆ octahedron, uneven bonds, angles 83 to 97°]. O has 1 Cu at 1.82 Å and 3 Mn (2 at 1.92 and 1 at 2.26 Å). The shortest Mn–Mn distance is 2.87 Å and Cu–Mn 3.26 Å.", "Formation energy: −1.523 eV per atom, from fcc Cu (space group Fm-3m), antiferromagnetic δ-Mn (space group Im-3m, not its usual form) and O₂ molecules.", "Magnetism: antiferromagnetic, with no net moment. Spins are opposed in all of the Mn–Mn pairs at 2.87 Å and in half at 3.14 Å. The spins form alternating (110) layers, 2.5 Å apart. The moments within atomic spheres, whose radii are about 0.4 of each atom's shortest bond and so grow with it, are Mn ±3.22, O ±0.04 μB.", "This is the lowest state found from nine collinear starts. On the structure relaxed from parallel spins, rougher runs with fewer k-points give the states these energies in meV per Mn, by the share of Mn–Mn pairs that are opposed: this order (all at 2.88 Å, half at 3.14 Å, all at 5.58 Å and none at 5.85 Å), −50; all at 2.88 Å, half at 3.14 Å, all at 5.58 Å and all at 5.85 Å, −50; all at 2.88 Å, half at 3.14 Å, none at 5.58 Å and none at 5.85 Å, −50; all at 2.88 Å, half at 3.14 Å, none at 5.58 Å and all at 5.85 Å, −49; parallel, 0. With each relaxed and with the full k-points, this state lies 53 meV per Mn below parallel spins. The list leaves out further states, from −10.4 up.", "This order strains the crystal by up to 0.4%, which is averaged out in the structure above.", "Band gap (SCAN): 1.11 eV, indirect. The least direct gap is 1.32 eV. That is in the zone of the magnetic cell, which is twice as large as the crystal's primitive cell and folds its bands."]}, "run_times": {"this_calculation": ["VASP, SCAN single point, 14 runs (spin-polarised): from 57 s (4 atoms, 120 k-points, light settings) to 12 min (16 atoms, 48 k-points, light settings) on 4 vCPUs (AMD EPYC), summing to 60 min.", "VASP, SCAN single point, 2 runs (spin-polarised): 3.0 min (16 atoms, 60 k-points, light settings) and 5.2 min (8 atoms, 240 k-points) on 16 vCPUs.", "The learned potential PET-OMat, finite-difference Hessian to precondition DFT's relaxation, 2 runs: 8 s (4 atoms) and 10 s (8 atoms) on 4 vCPUs (AMD EPYC).", "VASP, SCAN relaxation, 2 runs (spin-polarised): 4.8 min (4 atoms, 192 k-points, 4 steps) and 7.2 min (8 atoms, 60 k-points, 5 steps) on 16 vCPUs (AMD EPYC).", "VASP, SCAN single point with band energies (8 atoms, 240 k-points, bands at 504 k-points, spin-polarised): 24 min on 16 vCPUs (AMD EPYC).", "Together these used 16 vCPU-hours."]}}